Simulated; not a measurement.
{"series": "The open step along [11-2] on NiSi₂(111)", "what_changes": "the terraces' width", "about": "These values are gathered from the members' own records, and the series may have further members that aren't given here. A pair of members is compared in the methods that have both. The methods disagree on it if two put it in opposite orders, each by more than any stated margin, and it's otherwise too close to tell if one is within that margin. Signs are counted likewise. A percentage is null where the mean size is within the margin. Agreement between methods doesn't show that they're right.", "quantities": [{"quantity": "the step's energy, in meV/Å, with its lowest ending and the chemical potentials midway", "methods_and_checks": ["Single points in VASP on PBEsol's structures, each stretched to the method's own bulk lattice, at 0 K and with no reconstruction. The slabs are about 18 Å thick, with 0.3 eV of smearing. The method missed our check against 13 measured step energies: r²SCAN+rVV10 was within 20% on Cu, Ag, Pt and Pb, but far off on TiN(111) and Nb(110). Its dipoles were 28% and 76% under two measured ones."], "members": [{"member": "3.8 Å, on (021)", "note": "Of the second ending: The thinner slab moves PBEsol's dipole of 0.052 debye by 0.050, so the dipoles are only rough.", "r²SCAN+rVV10": 186.5, "PBEsol": 175.3, "RPBE": 119.0, "LDA": 182.0}, {"member": "7.6 Å, on (132)", "r²SCAN+rVV10": 178.7, "PBEsol": 183.1, "RPBE": 138.5, "LDA": 192.0}, {"member": "9.5 Å, on (375)", "r²SCAN+rVV10": 177.7, "PBEsol": 179.4, "RPBE": 136.5, "LDA": 186.6}, {"member": "13.3 Å, on (597)", "r²SCAN+rVV10": 161.9, "PBEsol": 168.0, "RPBE": 125.8, "LDA": 177.0}], "agreement": {"margin": 3.0, "all methods": {"on_each_member's_sign": {"agree": 4, "disagree": 0}, "on_each_pair's_order": {"agree": 2, "disagree": 3, "too_close_to_tell": 1}}, "PBEsol against r²SCAN+rVV10": {"on_each_member's_sign": {"agree": 4, "disagree": 0}, "on_each_pair's_order": {"agree": 3, "disagree": 2, "too_close_to_tell": 1}, "mean_difference": 0.25, "mean_absolute_difference_as_percent_of_the_mean_size": 3.3, "mean_absolute_difference_in_changes_between_members_as_percent_of_their_mean_size": 73.0}, "RPBE against r²SCAN+rVV10": {"on_each_member's_sign": {"agree": 4, "disagree": 0}, "on_each_pair's_order": {"agree": 2, "disagree": 3, "too_close_to_tell": 1}, "mean_difference": -46.2, "mean_absolute_difference_as_percent_of_the_mean_size": 26.2, "mean_absolute_difference_in_changes_between_members_as_percent_of_their_mean_size": 127.3}, "LDA against r²SCAN+rVV10": {"on_each_member's_sign": {"agree": 4, "disagree": 0}, "on_each_pair's_order": {"agree": 3, "disagree": 2, "too_close_to_tell": 1}, "mean_difference": 8.2, "mean_absolute_difference_as_percent_of_the_mean_size": 5.9, "mean_absolute_difference_in_changes_between_members_as_percent_of_their_mean_size": 84.5}}}, {"quantity": "the step's dipole, in debye for each period, with its lowest ending and the chemical potentials midway", "methods_and_checks": ["Single points in VASP on PBEsol's structures, each stretched to the method's own bulk lattice, at 0 K and with no reconstruction. The slabs are about 18 Å thick, with 0.3 eV of smearing. The method missed our check against 13 measured step energies: r²SCAN+rVV10 was within 20% on Cu, Ag, Pt and Pb, but far off on TiN(111) and Nb(110). Its dipoles were 28% and 76% under two measured ones."], "members": [{"member": "3.8 Å, on (021)", "note": "Of the second ending: The thinner slab moves PBEsol's dipole of 0.052 debye by 0.050, so the dipoles are only rough.", "r²SCAN+rVV10": 0.119, "PBEsol": -0.239, "RPBE": 0.149, "LDA": -0.246}, {"member": "7.6 Å, on (132)", "r²SCAN+rVV10": -0.334, "PBEsol": -0.359, "RPBE": -0.27, "LDA": -0.401}, {"member": "9.5 Å, on (375)", "r²SCAN+rVV10": -0.427, "PBEsol": -0.279, "RPBE": -0.345, "LDA": -0.288}, {"member": "13.3 Å, on (597)", "r²SCAN+rVV10": -0.454, "PBEsol": -0.469, "RPBE": -0.371, "LDA": -0.514}], "agreement": {"margin": 0.02, "all methods": {"on_each_member's_sign": {"agree": 3, "disagree": 1}, "on_each_pair's_order": {"agree": 5, "disagree": 1}}, "PBEsol against r²SCAN+rVV10": {"on_each_member's_sign": {"agree": 3, "disagree": 1}, "on_each_pair's_order": {"agree": 5, "disagree": 1}, "mean_difference": -0.0625, "mean_absolute_difference_as_percent_of_the_mean_size": 40.9, "mean_absolute_difference_in_changes_between_members_as_percent_of_their_mean_size": 84.3}, "RPBE against r²SCAN+rVV10": {"on_each_member's_sign": {"agree": 4, "disagree": 0}, "on_each_pair's_order": {"agree": 6, "disagree": 0}, "mean_difference": 0.0648, "mean_absolute_difference_as_percent_of_the_mean_size": 19.4, "mean_absolute_difference_in_changes_between_members_as_percent_of_their_mean_size": 9.8}, "LDA against r²SCAN+rVV10": {"on_each_member's_sign": {"agree": 3, "disagree": 1}, "on_each_pair's_order": {"agree": 5, "disagree": 1}, "mean_difference": -0.0882, "mean_absolute_difference_as_percent_of_the_mean_size": 47.3, "mean_absolute_difference_in_changes_between_members_as_percent_of_their_mean_size": 83.8}}}]}